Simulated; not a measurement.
{"formula": "RhSi", "space_group": "P2_1/c", "property": "Seebeck coefficient against doping and temperature", "of": {"carriers": "electrons"}, "method": {"name": "Boltzmann equation at a constant relaxation time, on r²SCAN's bands with spin–orbit coupling", "program": "The DFT code and BoltzTraP2 26.3.1", "known_error": "In our tests on six undoped semimetals at 300 K, it had the wrong sign in four, and missed the measured coefficients by 9 to 177 μV/K. In later tests with the DFT code on ScAs and WSi₂, whose bands overlap by over 1 eV, it had the right signs, and missed their small coefficients by up to 7 μV/K. Our only test on a doped crystal whose bands overlap by over 0.1 eV in r²SCAN was Cu₃SbSe₄, which is really a semiconductor, and there it missed measured coefficients by up to 340 μV/K."}, "notes": ["BoltzTraP2 interpolated the bands from 630 k-points that symmetry leaves distinct, and misses further points near the edges by about 1 meV.", "Each mass is that of one parabolic band with as many electrons and the same conductivity or Seebeck coefficient. Those are of the electrons alone, and count the undoped crystal's own among them.", "The values without an axis are for grains of all orientations side by side. In so low a symmetry the axes are the conductivity's principal ones, which are found anew at each doping and temperature.", "While one sign of carrier conducts, the coefficient depends on how the relaxation time changes with energy, and not on its length. The second set of values has scattering in proportion to the density of states, which in doped crystals missed measurements by more, nearly always falling short, and sometimes had the wrong sign. Among undoped semimetals it had the measured sign in CoSi, NbP, NbAs, TaAs and ScAs, but on r²SCAN's bands not in Fe₂VAl.", "Doping only moves the Fermi level in the static crystal's bands, which is crude at 10²¹ per cm³. Phonon drag and polarons are left out, and whether the crystal can be so doped or so heated isn't calculated.", "The remaining notes are on the crystal's structure and ground state.", "A real form can lie above another if it is made at high pressure or temperature. DFT can also misrank two forms, as r²SCAN puts rutile above anatase, and hcp Co above bcc."], "caution": "Some of these results are doubtful; see the notes after them.", "values": {"net_doping_per_cm3": [1e+18, 1e+19, 1e+20, 1e+21], "seebeck_coefficient_microvolt_per_K": {"300 K": [-4, -4, -7, -35], "600 K": [-14, -15, -20, -53], "900 K": [-20, -21, -26, -61]}, "seebeck_coefficient_with_scattering_by_density_of_states_microvolt_per_K": {"300 K": [8, 8, 10, 2], "600 K": [19, 19, 19, 4], "900 K": [21, 21, 21, 6]}, "seebeck_coefficient_by_axis_microvolt_per_K": {"best conducting": {"300 K": [-8, -8, -13, -44], "600 K": [-21, -22, -30, -69], "900 K": [-33, -34, -42, -83]}, "second": {"300 K": [-19, -18, -17, -19], "600 K": [-34, -34, -34, -35], "900 K": [15, 15, 13, -48]}, "third": {"300 K": [20, 20, 18, -34], "600 K": [17, 17, 14, -33], "900 K": [-37, -38, -40, -25]}}, "conductivity_over_relaxation_time_1e18_per_ohm_m_s": {"300 K": [39, 39, 40, 56], "600 K": [42, 42, 43, 58], "900 K": [47, 47, 48, 61]}, "conductivity_over_relaxation_time_by_axis_1e18_per_ohm_m_s": {"best conducting": {"300 K": [53, 53, 55, 90], "600 K": [58, 58, 60, 92], "900 K": [65, 65, 67, 96]}, "second": {"300 K": [35, 35, 37, 48], "600 K": [35, 35, 36, 48], "900 K": [41, 40, 40, 47]}, "third": {"300 K": [29, 29, 28, 30], "600 K": [34, 34, 33, 35], "900 K": [36, 36, 37, 40]}}, "undoped_seebeck_coefficient_microvolt_per_K": {"300 K": -4, "600 K": -14, "900 K": -20}, "undoped_seebeck_coefficient_with_scattering_by_density_of_states_microvolt_per_K": {"300 K": 7, "600 K": 19, "900 K": 21}, "undoped_seebeck_coefficient_by_axis_microvolt_per_K": {"best conducting": {"300 K": -8, "600 K": -21, "900 K": -32}, "second": {"300 K": -19, "600 K": -34, "900 K": 15}, "third": {"300 K": 20, "600 K": 17, "900 K": -37}}, "undoped_conductivity_over_relaxation_time_1e18_per_ohm_m_s": {"300 K": 39, "600 K": 42, "900 K": 47}, "undoped_conductivity_over_relaxation_time_by_axis_1e18_per_ohm_m_s": {"best conducting": {"300 K": 53, "600 K": 58, "900 K": 65}, "second": {"300 K": 35, "600 K": 35, "900 K": 41}, "third": {"300 K": 29, "600 K": 34, "900 K": 36}}, "undoped_carriers_of_each_sign_per_cm3": {"300 K": 3.3e+20, "600 K": 3.8e+20, "900 K": 4.7e+20}, "fermi_level_above_the_conduction_band_bottom_eV": {"300 K": [0.17, 0.17, 0.19, 0.3], "600 K": [0.16, 0.16, 0.18, 0.29], "900 K": [0.15, 0.15, 0.16, 0.28]}, "conductivity_mass_in_electron_masses": {"300 K": [0.49, 0.49, 0.51, 0.62], "600 K": [0.53, 0.54, 0.55, 0.64], "900 K": [0.59, 0.6, 0.6, 0.68]}, "seebeck_mass_in_electron_masses": {"300 K": [0.89, 0.9, 0.94, 1.8], "600 K": [1.1, 1.1, 1.2, 1.6], "900 K": [1.3, 1.3, 1.3, 1.6]}, "highest_power_factor_over_relaxation_time_1e10_W_per_m_K2_s": {"300 K": 7.0, "600 K": 16, "900 K": 23}, "doping_at_that_power_factor_per_cm3": {"300 K": 1e+21, "600 K": 1e+21, "900 K": 1e+21}, "seebeck_coefficient_at_that_power_factor_microvolt_per_K": {"300 K": -35, "600 K": -53, "900 K": -61}, "overlap_of_these_bands_eV": 0.41}, "structure": {"cell": {"a": 4.563, "b": 4.567, "c": 5.584, "beta": 114.92}, "sites": [["Rh", "4e", 0.2, 0.1432, 0.3802], ["Si", "4e", 0.2851, 0.646, 0.5555]], "relaxed_in": "r²SCAN", "starting_structure": "a measured one from the Crystallography Open Database"}, "ground_state": {"method": "r²SCAN", "program": "dft", "energy_above_hull_meV_per_atom": 24, "magnetic_order": "none"}, "notes_on_the_results": {"notes": ["The undoped crystal's own electrons and holes change the coefficient by 10 μV/K or more up to 10²¹ per cm³ at 300 K, up to 10²¹ at 600 K and up to 10²¹ at 900 K, and the second set's often at heavier doping and lower temperature too. Those values hang on the overlap, and on giving electrons and holes the same relaxation time. HSE06 gives these bands no gap.", "The bands have an overlap of 0.41 eV, against an overlap of 0.42 eV without spin–orbit coupling. A narrow gap or an overlap can change much with the method, and these results with it.", "Within 0.3 eV of their bottom, the conduction bands have minima at Γ (one valley).", "If the real crystal has a gap, even HSE06 may leave it too narrow or closed, since the structure was relaxed without one, which can move the bonds that set it.", "The undoped values hang on the overlap, and the coefficient above all on the assumption that electrons and holes have the same relaxation time. At 300, 600 and 900 K the two sets disagree even in its sign, so the bands alone don't settle it.", "The highest power factor is sought among the dopings of 10¹⁷ to 10²¹ per cm³ that give the coefficient the carriers' own sign, and leave the Fermi level within 0.5 eV of the overlap. At 300, 600 and 900 K it is still rising at one of those limits. At 300, 600 and 900 K its coefficient is under 100 μV/K in size, so the carriers' own conduction of heat would leave a poor thermoelectric.", "The remaining notes are on the crystal's structure and ground state.", "The crystal lies 24 meV per atom above another structure of this formula, one from the Materials Project in space group Pnma."]}, "run_times": {"this_property": ["r²SCAN+SOC single point with band energies, 3 runs (8 atoms, 504 k-points): from 17 s (bands at 108 k-points) to 31 s (bands at 265 k-points) on 16 vCPUs (AMD EPYC), summing to 79 s.", "BoltzTraP2, band interpolation and Boltzmann transport (8 atoms, 8 bands, 630 irreducible k-points): 8 s on 4 vCPUs (AMD EPYC).", "BoltzTraP2, band interpolation and search for valleys (8 atoms, 8 bands, 630 irreducible k-points): 6 s on 4 vCPUs (AMD EPYC).", "Together these used 22 vCPU-minutes."]}}